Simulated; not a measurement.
{"material": "amorphous Mo₄₄B₄₀Co₁₀W₆", "nominal_atomic_percent": {"B": 40.0, "Co": 10.0, "Mo": 44.0, "W": 6.0}, "how_its_cells_were_made": "The learned potential PET-OMat-S 1.0 cooled 6 melts of about 100 atoms (starting temperature 3500 to 3800 K) at 96 to 100 K/ps, with its pressure corrected to DFT's, to 45% of their starting temperature, and then to 300 K in a few ps. VASP, in r²SCAN at one k-point, with collinear spin from a ferromagnetic start, then relaxed each glass's atoms and volume at 0 K. So fast a quench leaves more disorder than a real glass has, and the composition may really crystallise or unmix.", "cell": "Number 5 of 6. One cell's values scatter about the glass's.", "atoms_in_the_cell": {"B": 40, "Co": 10, "Mo": 44, "W": 6}, "structure": {"method": "A learned potential's quench, relaxed in r²SCAN by VASP.", "cubic_cell_side_angstrom": 10.423, "positions_angstrom": {"B": [[5.71, 2.21, 8.22], [1.28, 7.41, 3.0], [3.31, 2.61, 4.76], [7.79, 7.2, 7.71], [5.42, 7.6, 5.94], [5.06, 3.03, 5.06], [9.05, 0.98, 7.69], [8.91, 7.05, 1.49], [4.65, 6.11, 2.86], [8.1, 5.82, 6.73], [3.63, 10.39, 0.31], [9.48, 3.29, 3.57], [6.06, 4.92, 2.72], [4.06, 3.81, 0.15], [1.31, 8.23, 7.58], [4.86, 2.15, 9.95], [2.79, 7.31, 7.87], [6.22, 1.62, 5.23], [7.34, 9.24, 9.44], [0.48, 1.71, 0.65], [10.13, 0.11, 4.69], [2.5, 2.5, 3.19], [1.06, 3.63, 6.85], [7.68, 3.16, 0.21], [4.88, 7.05, 10.27], [0.93, 9.18, 9.18], [6.89, 5.77, 7.97], [0.51, 6.55, 4.53], [3.43, 10.0, 4.62], [2.03, 4.16, 2.38], [9.22, 9.26, 5.42], [6.49, 0.56, 1.87], [9.88, 1.58, 3.8], [8.23, 4.66, 9.87], [4.96, 0.88, 0.91], [5.27, 5.41, 7.43], [7.33, 5.48, 3.82], [8.61, 6.35, 3.2], [1.76, 1.63, 6.84], [1.7, 4.42, 8.29]], "Co": [[4.35, 7.73, 1.74], [9.72, 5.82, 0.1], [5.13, 5.43, 0.99], [1.64, 0.06, 0.18], [3.93, 6.57, 6.5], [6.16, 9.37, 3.07], [2.46, 0.27, 8.39], [9.72, 3.35, 0.27], [0.62, 2.66, 2.4], [7.01, 1.29, 6.98]], "Mo": [[9.58, 0.18, 9.82], [2.69, 6.05, 4.1], [6.89, 3.93, 6.62], [2.97, 1.99, 1.11], [9.82, 4.79, 8.07], [1.11, 6.62, 9.17], [9.32, 8.05, 9.21], [0.59, 2.23, 8.68], [2.58, 9.32, 2.41], [4.66, 1.17, 3.52], [7.43, 7.67, 5.04], [1.32, 3.87, 4.61], [5.04, 10.41, 8.47], [8.19, 9.36, 1.25], [3.52, 4.11, 6.43], [1.61, 4.11, 0.1], [0.17, 5.46, 2.5], [9.58, 8.21, 3.42], [3.63, 5.59, 9.04], [5.61, 7.77, 8.17], [9.16, 5.04, 4.97], [3.28, 2.69, 8.57], [4.14, 3.94, 3.18], [5.98, 4.09, 9.33], [1.35, 8.69, 4.91], [4.16, 1.35, 6.39], [7.86, 0.25, 4.14], [8.51, 1.81, 1.86], [6.71, 7.16, 2.37], [9.83, 2.33, 5.97], [1.76, 1.0, 4.63], [4.34, 8.05, 4.17], [6.95, 1.11, 9.97], [8.33, 2.81, 8.53], [7.11, 3.18, 3.94], [2.61, 6.23, 1.3], [5.75, 9.78, 5.66], [0.13, 0.07, 2.27], [5.49, 5.51, 4.9], [1.51, 5.96, 6.53], [0.31, 10.16, 7.02], [7.28, 6.79, 10.15], [0.55, 8.1, 0.94], [8.04, 4.71, 1.75]], "W": [[5.6, 9.19, 0.44], [9.76, 7.37, 6.51], [3.3, 9.06, 6.7], [7.91, 9.51, 7.29], [3.1, 8.45, 9.77], [5.84, 2.87, 1.46]]}}, "density": {"method": "The volume that VASP's r²SCAN gave after the learned potential's quench.", "known_error": "Against 31 measured amorphous metals it was 3% high on average, and its root-mean-square error in a change was 9%.", "g_per_cm3": 9.31}}